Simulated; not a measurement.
{"formula": "NiPt3Ga", "space_group": "Cmcm", "property": "relaxed structure and formation energy", "method": {"name": "r²SCAN", "program": "our DFT code", "known_error": "On magnetic metals in our tests, it missed measured formation enthalpies by 0.08 eV per atom and volumes by 2% on average. Its competing phases and elements may have used any of our builds. Put on one zero, their energies agreed within 0.13 meV per atom in nine of ten, but about one magnetic run in fifty ended in another state."}, "notes": ["A learned potential took the relaxation's first steps, and DFT finished it. No distortion of lower symmetry was looked for, except any that an order of spins or orbitals brings, so the crystal may be unstable against one.", "The values with spin–orbit coupling rest on a further run, with no atom moved and the spins started along c. All the others leave it out. In our tests on six compounds, our DFT code and VASP differed by 0.01 eV per atom on average in the coupling's effect on the formation energy.", "The hull is built from a list of measured and predicted phases of these elements, in the same method. Most of those were relaxed by a learned potential and then loosely by DFT, which in a few left the potential's cell as it was.", "In our tests the cohesive energies of 22 transition metals missed by 0.4 eV per atom on average, and a compound carries its elements' errors in proportion.", "The states at the Fermi level are averaged over about 0.1 eV.", "A label such as Pt1 counts that element's sites, in the structure's order.", "The formation energy is relative to ferromagnetic fcc Ni, fcc Pt and α-Ga.", "Our list of phases has no other structure of this formula, so none was compared.", "r²SCAN can give a metal moments that are too large, or that the real one lacks, and can choose the wrong order."], "values": {"formation_energy_eV_per_atom": -0.4, "energy_above_hull_meV_per_atom": 5, "cohesive_energy_eV_per_atom": 5.31, "band_gap_eV": 0.0, "states_at_fermi_level_per_eV_per_atom": 0.57, "unenhanced_sommerfeld_coefficient_mJ_per_K2_per_mol_of_atoms": 1.34, "density_g_per_cm3": 16.83, "volume_Å3_per_atom": 14.08, "magnetic_order": "ferromagnetic", "kind_of_order_is_decided_in_this_method": true, "net_moment_μB_per_formula_unit": 1.21, "formation_energy_with_spin_orbit_eV_per_atom": -0.376, "band_gap_with_spin_orbit_eV": 0.0, "states_at_fermi_level_with_spin_orbit_per_eV_per_atom": 0.59, "dimensions_of_bonding": 3, "is_polar": false, "nearest_neighbours_Å": {"Pt–Ga": 2.59, "Ni–Pt": 2.61}, "neighbours": {"Ni": "8 Pt at 2.61 to 2.66 Å and 4 Ga at 2.78 Å [cuboctahedron]", "Pt1": "2 Ga at 2.59 Å, 2 Ni at 2.61 Å and 8 Pt (4 at 2.78, 2 at 2.86 and 2 at 2.88 Å) [cuboctahedron]", "Pt2": "4 Ni (2 at 2.65 and 2 at 2.66 Å), 4 Ga (2 at 2.66 and 2 at 2.67 Å) and 4 Pt at 2.78 Å [cuboctahedron]", "Pt3": "2 Ga at 2.62 Å, 2 Ni at 2.63 Å and 8 Pt (4 at 2.78, 2 at 2.84 and 2 at 2.86 Å) [cuboctahedron]", "Ga": "8 Pt at 2.59 to 2.67 Å and 4 Ni at 2.78 Å [cuboctahedron]"}, "shortest_distances_of_other_pairs_Å": {"Ni–Ni": 3.93, "Ga–Ga": 3.93}, "lowest_mixture_of_other_formulas": [{"formula": "Pt3Ga", "space_group": "P4/mbm", "share_of_atoms": 0.4, "formation_energy_eV_per_atom": -0.48, "structure_is_from": "the Materials Project"}, {"formula": "Pt2NiGa", "space_group": "P4/mmm", "share_of_atoms": 0.4, "formation_energy_eV_per_atom": -0.468, "structure_is_from": "OQMD"}, {"formula": "NiPt", "space_group": "P4/mmm", "share_of_atoms": 0.2, "formation_energy_eV_per_atom": -0.132, "structure_is_from": "the Materials Project"}], "energy_above_that_mixture_meV_per_atom": 5}, "structure": {"cell": {"a": 3.939, "b": 18.175, "c": 3.934}, "sites": [["Ni", "4c", 0, 0.1521, 0.25], ["Pt", "4c", 0, 0.558, 0.25], ["Pt", "4c", 0, 0.7495, 0.25], ["Pt", "4c", 0, 0.9438, 0.25], ["Ga", "4c", 0, 0.3491, 0.25]], "relaxed_in": "r²SCAN", "before_relaxation": {"source": "a calculated one from the Alexandria database", "space_group": "Cmcm", "cell": {"a": 3.976, "b": 18.311, "c": 3.973}, "sites": [["Ni", "4c", 0, 0.1523, 0.25], ["Pt", "4c", 0, 0.5579, 0.25], ["Pt", "4c", 0, 0.7495, 0.25], ["Pt", "4c", 0, 0.9445, 0.25], ["Ga", "4c", 0, 0.349, 0.25]]}}, "notes_on_the_results": {"notes": ["The relaxed crystal is itself among the listed phases, one from Alexandria."]}, "run_times": {"relaxation_and_ground_state": ["The learned potential PET-OMat, first guess at the structure, which DFT may not use (10 atoms): 9 s on 4 vCPUs (AMD EPYC).", "Our DFT code, r²SCAN single point, 2 runs (10 atoms, spin-polarised): 14 s (64 k-points) and 50 s (640 k-points) on 4 vCPUs.", "Our DFT code, r²SCAN relaxation (10 atoms, 256 k-points, spin-polarised, 5 steps): 40 s on 4 vCPUs (AMD EPYC 9R45).", "Our DFT code, r²SCAN relaxation (10 atoms, 640 k-points, spin-polarised, 4 steps): 80 s on 16 vCPUs (Intel Xeon).", "Our DFT code, r²SCAN single point, 3 runs (10 atoms, 360 k-points, light settings): from 16 s to 43 s (spin-polarised) on 4 vCPUs (AMD EPYC), summing to 82 s.", "Our DFT code, r²SCAN single point, 12 runs (spin-polarised): from 11 s (10 atoms, 384 k-points, light settings) to 4.2 min (40 atoms, 384 k-points) on 16 vCPUs (AMD EPYC), summing to 11 min.", "Our DFT code, r²SCAN relaxation, 4 runs (spin-polarised): from 47 s (20 atoms, 147 k-points, 4 steps) to 5.1 min (40 atoms, 384 k-points, 4 steps) on 16 vCPUs (AMD EPYC), summing to 8.2 min.", "Our DFT code, r²SCAN single point with band energies (10 atoms, 1,536 k-points, bands at 270 k-points, spin-polarised): 41 s on 16 vCPUs (AMD EPYC).", "Our DFT code, r²SCAN single point with density of states (10 atoms, 160 k-points, 1,280-point k-mesh for the density of states, spin-polarised): 22 s on 16 vCPUs (AMD EPYC).", "Our DFT code, r²SCAN+SOC single point with density of states (10 atoms, 160 k-points, 1,280-point k-mesh for the density of states): 64 s on 16 vCPUs (AMD EPYC).", "Together these used 6.4 vCPU-hours."]}}